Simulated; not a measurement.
{"formula": "RuRh6Ga", "space_group": "P4/mmm", "property": "optical response and colour of a metal", "method": {"name": "r²SCAN", "program": "dft", "known_error": "In our tests on 21 metals, its reflectance near 633 nm missed the measured one by 4 percentage points in the median, but by 19 to 28 in copper, TiN and AuAl₂, and in an earlier test by 38 in VN."}, "notes": ["The spectrum is that of independent particles, without local fields or spin–orbit coupling. The free electrons' damping isn't calculated, but taken as 0.1 eV. The transitions between bands are smeared by 0.1 eV, and their lifetimes, which would smooth peaks and dips, are left out.", "A reflectance is a flat surface's at normal incidence, and the colour is that of its mirror reflection in daylight. They and ε are means over polarisations. The film is free-standing and has that mean ε, and the sunlight is AM1.5G. The sphere is far smaller than the wavelength, and a value for a range is a mean over photon energy.", "The lowest plasmon is taken as the first energy at which ε₁ rises through zero with an ε₂ under 2, or under 5 if that zero is sharp."], "values": {"unscreened_plasma_energy_of_free_electrons_eV": 5.43, "least_unscreened_plasma_energy_over_polarisations_eV": 3.66, "polarisation_of_plasmon_and_onset": "across c", "lowest_plasmon_eV": null, "interband_onset_eV": null, "reflectance_percent": {"450 nm": 71, "550 nm": 77, "633 nm": 78, "650 nm": 78}, "permittivity_at_633_nm": {"ε1": -31, "ε2": 41}, "interband_ε2": {"0.5 eV": 122, "0.75 eV": 98, "1 eV": 88, "1.25 eV": 89, "1.5 eV": 75, "2 eV": 39, "3 eV": 19, "5 eV": 5.7}, "plasmonic_quality_−ε1/ε2_at_633_nm": 0.75, "colour_CIELAB": {"L*": 90, "a*": 0, "b*": 4, "C*": 4}, "sunlight_absorbed_by_an_opaque_piece_percent": 23, "daylight_through_a_10_nm_film_percent": 10, "width_of_hyperbolic_range_eV": 0.0, "absorption_of_a_small_sphere_in_water_um2_per_um3": {"400 to 700 nm": 7.5, "700 to 1350 nm": 1.7}, "mean_interband_ε2_from_800_to_2500_nm": 94}, "structure": {"cell": {"a": 3.795, "c": 7.615}, "sites": [["Ru", "1a", 0, 0, 0], ["Rh", "1c", 0.5, 0.5, 0], ["Rh", "1d", 0.5, 0.5, 0.5], ["Rh", "4i", 0, 0.5, 0.2451], ["Ga", "1b", 0, 0, 0.5]], "relaxed_in": "r²SCAN", "starting_structure": "a calculated one from the Alexandria database"}, "ground_state": {"method": "r²SCAN", "program": "dft", "energy_above_hull_meV_per_atom": 9, "magnetic_order": "none"}, "notes_on_the_results": {"notes": ["The free electrons' plasma energy is 5.43 eV (6.1 across c and 3.7 along c). The plasmon is given for light polarised across c, where the crystal conducts best. That polarisation's ε₁ first rises through zero at 8.89 eV, but with an ε₂ of 2.7 that is too damped to count as a plasmon. With such a loss a zero counts only if its width is under a fifth of its energy, and this one's width is 3.37 eV. That polarisation has no plasmon up to 24 eV.", "For light polarised across c, the ε₂ of the transitions between bands is already over 1 at 0.3 eV, the lowest energy that is looked at, so no onset is given.", "The absorption of a small sphere of it in water has no strong, clear peak between 0.5 and 5 eV, but rises to 81 μm² per μm³ by 5 eV. The sphere's plasmon needs ε₁ near −3.5 and a small ε₂.", "From 0.38 eV to 1.35 eV, ε₁ is negative for one polarisation and positive for another. But to count as hyperbolic it has to be larger in size than ε₂ in both, and no such range is 0.05 eV wide. Within that stretch it comes nearest at 0.52 eV, where ε is −99 + 155i across c and 50 + 112i along c."]}, "run_times": {"this_property": ["r²SCAN single point with independent-particle optics (8 atoms, 512 k-points, 138 bands, k·p interpolation between the k-points): 1.9 min on 4 vCPUs (AMD EPYC)."]}}